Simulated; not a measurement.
{"subject": "Segregation of Th to the coincidence interface of Ir(111) with N-terminated wurtzite AlN(000-1)", "series": ["Guests at the coincidence interface of Ir(111) with N-terminated wurtzite AlN(000-1), in which the guest changes", "Th at the interfaces of Ir (fcc), in which the other material or the faces that meet changes"], "method": "Plane-wave PAW r²SCAN, at a cutoff of 570 eV, with no spin–orbit coupling, zero-point energy or entropy. The periodic cell has 141 sites and one guest for every 0.77 nm² of the interface, 9.4 Å from its images. Its size is fixed, and its second interface, whose atoms are held, is 13.2 Å away across the Ir. The learned potential PET-MAD proposed forms at the interface from 24 starts. r²SCAN relaxed 5 of those forms, mostly the likeliest to be lowest. The perfect crystal, in a cell of 108 sites, was searched likewise. The starts had the guest both on sites and in holes, and an atom that it replaces goes to the perfect crystal. A guest beside a vacancy wasn't tried, and a large one may lie lower there. Nor was it tried on the sites of the AlN or inside that, where it may lie lower. Relaxations ran to 0.015 eV/Å, looser than the program's default, on 6 k-points with a Gaussian smearing of 0.25 eV. Each energy is a single point on 31 k-points, at a smearing of 0.15 eV, with a search for lower electronic states, extrapolated to no smearing. In those the program solves a few k-points and interpolates to the rest, which isn't its default, and the search's trials take a coarser mesh. The other cells' meshes are about as dense. The other methods are such single points on r²SCAN's lowest structures, scaled to their own volume of Ir: PBEsol (480 eV, lengths × 0.9959) and RPBE (480 eV, lengths × 1.011). Neighbours are an element's atoms up to 1.25 times as far as its nearest. A segregation energy is a form's energy less that of the guest's lowest form in the perfect crystal, so a negative one means that the interface binds it. Whether the guest would dissolve or precipitate isn't tested.", "known_errors": "In our tests on 6 cases at interfaces, twice the area moved the lowest segregation energy by 0.04 eV on average (8% of the mean size, and at most 0.11 eV), and the change in the work of separation by 0.07 eV on average (8% of the mean size, and at most 0.18 eV). Harder searches on other potentials found a form over 0.05 eV lower, in the bulk or at the interface, in none of 20 random cases, and on the faces in 4 of 20. None of those tests had a compound wire or SiO2. ", "lab_check": "Too few measurements could be compared to pass or fail our segregation energies at interfaces. Against the only one, a loosely measured enthalpy at Al's interface with Al₂O₃, r²SCAN bound the guest too weakly, by 57% of the measured size.", "clean_interface": {"method": "r²SCAN", "surface_cells_of_wire_and_partner": [4, 3], "angle_between_their_shortest_lattice_vectors_deg": 30.0, "wire_strain_percent": 0, "partner_principal_strains_percent": [1.0, 1.0], "wire_thickness_A": 13.2, "partner_thickness_A": 10.2, "wire_atoms_in_a_full_layer": 12, "wire_atoms_added_at_the_interface": -3, "wires_outer_layers": [{"atoms": 9, "spacing_from_the_partners_first_layer_A": 2.0}], "pairs_across_the_interface": {"Ir-Al": {"shortest_A": 3.0, "within_3.14_A": {"pairs_per_nm2": 23.4, "mean_A": 3.01}}, "Ir-N": {"shortest_A": 2.09, "within_2.54_A": {"pairs_per_nm2": 11.7, "mean_A": 2.09}}}, "work_of_separation_J_m2": 4.18, "parted_face": "The faces keep the interface's own arrangement or number of atoms, so they aren't both perfect.", "work_of_adhesion_against_a_perfect_face_J_m2": 3.05, "work_of_parting_one_layer_within_the_wire_J_m2": 5.05, "found_by": "learned potentials' searches over translations and the number of the wire's atoms, with the lowest forms relaxed in r²SCAN. The orientation and termination were chosen, and the interface was kept sharp."}, "in_the_perfect_crystal": [{"form": "in place of Ir", "r²SCAN": {"site_without_the_guest": {"neighbours": "12 Ir at a mean 2.72 Å", "Voronoi_volume_A3": 14.2}, "guest_to_neighbours_A": {"Ir": [2.81, 2.81, 2.81, 2.81, 2.81, 2.81, 2.81, 2.81, 2.81, 2.81, 2.81, 2.81]}, "guest_Voronoi_volume_A3": 15.7, "largest_move_of_the_host_A": 0.09, "guest_Bader_charge_e": 1.69}}], "at_the_interface": [{"form": "off its site, 0.8 Å from the plane, with one Ir site (the roomiest) left empty 1.7 Å away", "such_places_per_nm2": 11.72, "r²SCAN": {"site_without_the_guest": {"neighbours": "1 N at a mean 2.09 Å and 7 Ir at a mean 2.71 Å", "Voronoi_volume_A3": 15.9}, "guest_off_that_site_A": 1.71, "guest_to_neighbours_A": {"N": [2.3], "Ir": [2.73, 2.83, 2.89, 2.94, 2.97, 3.02, 3.28, 3.38], "Al": [2.78, 3.45, 3.47]}, "guest_Voronoi_volume_A3": 18.4, "largest_move_of_the_host_A": 0.4, "guest_Bader_charge_e": 2.05, "segregation_energy_eV": -4.16}}, {"form": "interstitial, 0.8 Å from the plane", "such_places_per_nm2": 3.91, "r²SCAN": {"nearest_site_of_the_clean_cell_A": 2.24, "guest_to_neighbours_A": {"N": [2.61, 2.61, 2.61], "Al": [2.65], "Ir": [2.78, 2.78, 2.78, 2.89, 2.89, 2.9, 3.05, 3.05, 3.05]}, "guest_Voronoi_volume_A3": 15.6, "largest_move_of_the_host_A": 0.41, "guest_Bader_charge_e": 1.94, "segregation_energy_eV": -3.53}}, {"form": "on a site of Ir, whose atom it has pushed into a hole, 1.0 Å from the plane", "such_places_per_nm2": 11.72, "r²SCAN": {"site_without_the_guest": {"neighbours": "1 N at a mean 2.09 Å and 7 Ir at a mean 2.71 Å", "Voronoi_volume_A3": 15.9}, "guest_off_that_site_A": 0.34, "guest_to_neighbours_A": {"N": [2.29, 2.82, 2.84], "Ir": [2.83, 2.84, 2.9, 2.9, 2.91, 2.94, 3.03], "Al": [2.98, 2.98, 3.46, 3.68]}, "guest_Voronoi_volume_A3": 18.0, "largest_move_of_the_host_but_for_the_pushed_atom_A": 0.41, "guest_Bader_charge_e": 2.0, "segregation_energy_eV": -2.7}}, {"form": "off its site, 1.5 Å from the plane, with one Ir site left empty 1.7 Å away", "such_places_per_nm2": 11.72, "r²SCAN": {"site_without_the_guest": {"neighbours": "11 Ir at a mean 2.71 Å", "Voronoi_volume_A3": 15.0}, "guest_off_that_site_A": 1.72, "guest_to_neighbours_A": {"Ir": [2.51, 2.73, 2.78, 2.96, 2.98, 3.0], "N": [2.83, 3.06], "Al": [3.24, 3.77, 3.98]}, "guest_Voronoi_volume_A3": 20.2, "largest_move_of_the_host_A": 0.96, "guest_Bader_charge_e": 1.97, "segregation_energy_eV": -2.46}}, {"form": "in place of Ir, 3.1 Å from the plane (the tightest site)", "such_places_per_nm2": 3.91, "r²SCAN": {"site_without_the_guest": {"neighbours": "12 Ir at a mean 2.71 Å", "Voronoi_volume_A3": 14.0}, "guest_to_neighbours_A": {"Ir": [2.75, 2.75, 2.75, 2.8, 2.8, 2.8, 2.83, 2.83, 2.83, 2.97, 2.97, 2.97]}, "guest_Voronoi_volume_A3": 16.1, "largest_move_of_the_host_A": 0.3, "guest_Bader_charge_e": 1.66, "segregation_energy_eV": -0.04}}], "lowest_form": {"segregation_energy_eV": {"r²SCAN": -4.16, "PBEsol": -4.02, "RPBE": -3.67}, "agreement": "The methods agree on the sign. In r²SCAN, PBEsol and RPBE the interface binds the guest. They span 0.49 eV, or 12% of the largest."}, "cohesion": {"method": "The cell is parted between its two materials by 13 Å of vacuum, with a dipole correction, and relaxed. The change in the work of separation is the guest's energy on the faces less that in its lowest form at the interface (Rice and Wang's measure), so a positive one strengthens it and a negative one embrittles it. This is ideal brittle parting, with no plasticity, and it matters only as far as the guest gathers there. r²SCAN relaxed 5 of the potential's forms on the faces. Some places that would also draw an added Ir atom out of the perfect crystal aren't counted for an added guest. The two materials stay joined at the cell's second interface.", "lab_check": "This sort missed its lab check, of the sign of a guest's effect on adhesion. With the guest in the lowest form that counted on either face, r²SCAN (in some cases r²SCAN+rVV10) had the right sign in 12 of 13 cases where it lowers a measured adhesion, and in 6 of 11 where it raises one (3 of 11 before we found values on oxides' faces unsound, and stopped counting them). With the guest kept on the wire's face those were 9 of 13 and 9 of 11. Most of the measurements are loose, and a bare face can be far more reactive than a real one.", "doubts": ["Some of these results are doubtful; see the notes after them."], "with_the_guest_on_the_face_of_the_wire": {"form": "0.6 Å beyond the outermost plane of the face of Ir, with one Ir site left empty 2.5 Å away", "r²SCAN": {"site_without_the_guest": {"neighbours": "7 Ir at a mean 2.68 Å"}, "guest_off_that_site_A": 2.53, "guest_to_neighbours_A": {"Ir": [2.91, 2.94, 2.94, 2.94, 3.02, 3.03, 3.05, 3.15]}, "largest_move_of_the_host_A": 0.35, "guest_Bader_charge_e": 1.9, "change_in_work_function_eV": -0.73}}, "with_the_guest_on_the_face_of_the_other_material": {"form": "added, 1.6 Å beyond the outermost plane of the face of AlN", "r²SCAN": {"guest_to_neighbours_A": {"N": [2.19, 2.2, 2.21], "Al": [2.9, 2.9, 2.91]}, "largest_move_of_the_host_A": 0.31, "guest_Bader_charge_e": 2.3, "change_in_work_function_eV": -2.32, "segregation_energy_eV": -7.13}, "change_in_work_of_separation_eV_per_guest": {"r²SCAN": -2.97, "PBEsol": -3.95, "RPBE": -3.31}}, "notes_on_the_results": {"doubts": ["In r²SCAN, PBEsol and RPBE, on the faces, the cell without the guest is magnetic, and the guest can change its moments.", "So its faces are metastable, and the value of a guest that disturbs them is unsure by up to about 1.0 eV."]}}, "structure": {"about": "The lowest form at the interface, relaxed in r²SCAN, in Å, from the guest outwards. The interface is normal to z.", "cell": [[8.156, 4.709, 0.0], [-8.156, 4.709, 0.0], [0.0, 0.0, 23.453]], "atoms": "Th 0.00 0.00 0.00; N -0.95 0.05 2.09; Ir -0.65 0.95 -2.48; Al 0.88 0.06 2.64; Ir -0.86 -2.69 -0.15; Ir -0.78 2.78 -0.19; N 1.67 -1.50 1.85; Ir 0.75 -1.51 -2.41; Ir 2.04 -2.15 -0.21; N 1.67 1.62 1.86; Ir 2.00 2.26 -0.18; Ir 2.11 0.86 -2.36; Ir -2.00 -1.48 -2.29; Al -1.93 -1.51 2.43; Al -1.92 1.62 2.40; Ir 3.72 0.08 -0.20; N -1.05 -3.07 1.88; N -1.02 3.19 1.85; Al 0.77 -3.08 2.37; Ir 0.76 3.23 -2.31; Ir -3.45 -2.16 -0.20; Al 0.77 3.20 2.40; Ir -3.38 2.30 -0.23; Ir -3.33 0.85 -2.35; N -3.71 -1.53 1.78; N -3.70 1.65 1.76; Ir 3.46 -1.48 -2.32; Ir -2.02 3.23 -2.37; Al 3.50 -1.53 2.37; N 0.82 0.06 4.44; Al 3.50 1.64 2.36; Ir -0.61 -3.88 -2.38; Ir -0.62 -0.71 -4.56; N 4.35 0.05 1.82; Ir 0.76 1.66 -4.60; Al -1.05 0.07 4.85; N -1.95 -1.52 4.32; N -1.95 1.65 4.29; Ir 2.10 -0.69 -4.56; Al -4.64 0.06 2.24; Ir -2.01 1.67 -4.63; N 0.77 -3.07 4.27; N 0.78 3.20 4.29; Al 1.70 -1.55 4.90; Ir -4.70 -1.47 -2.32; Al 1.71 1.67 4.90; Ir 4.85 0.88 -2.36; Ir 0.74 -3.08 -4.59; Ir -3.33 -0.69 -4.56; N 3.49 -1.52 4.27; N 3.49 1.64 4.26; Ir -1.97 -3.06 -4.57; Al -1.04 -3.09 4.84; Al -1.05 3.21 4.84; Ir 3.48 1.66 -4.58; Ir -0.60 4.00 -4.59; N -4.65 0.06 4.19; Al -3.77 -1.50 4.84; Al -3.75 1.62 4.83; Ir -6.03 0.89 -2.33; Al 4.40 0.07 4.83; Al 6.19 0.05 2.30; Ir 4.82 -0.70 -4.59; N -6.50 0.06 1.83; Ir -4.69 1.65 -4.57; N -1.05 0.08 6.74; Ir 0.75 0.08 -6.80; Ir -1.98 0.08 -6.78; Ir -7.11 0.07 -0.19; N 1.68 -1.52 6.77; N 1.69 1.65 6.77; Ir -0.60 -2.26 -6.78; Ir -0.61 2.42 -6.79; Al 0.77 0.07 7.29; Ir 2.12 -2.29 -6.77; N -1.04 -3.08 6.74; Ir 2.12 2.44 -6.77; N 6.20 0.06 4.23; N -1.05 3.21 6.74; Ir 3.45 0.09 -6.78; Ir -6.04 -0.70 -4.57; Al -1.95 -1.50 7.29; Al -1.95 1.64 7.33; N -3.78 -1.50 6.73; N -3.76 1.63 6.73; Ir -3.32 -2.29 -6.78; Ir -3.33 2.45 -6.79; Al 0.77 -3.08 7.34; Al 0.77 3.22 7.30; N 4.39 0.08 6.73; Al -6.46 0.07 4.82; Al 3.49 -1.51 7.30; Ir -4.69 0.08 -6.80; Al 3.49 1.64 7.34; Al -4.67 0.07 7.30; Ir -0.62 0.85 -8.99; Ir 0.76 -1.50 -8.99; Ir 6.19 0.09 -6.80; N 0.76 0.07 9.17; Ir 2.11 0.88 -8.99; Ir -1.97 -1.50 -8.98; N -6.48 0.08 6.72; N -1.96 -1.50 9.17; Ir 0.75 3.22 -8.98; Al 6.20 0.07 7.30; N -1.96 1.64 9.26; Ir -3.33 0.87 -8.99; N 0.76 3.21 9.17; Ir 3.47 -1.49 -8.98; Ir -1.96 3.21 -9.00; N 0.76 -3.07 9.26; Ir -0.61 -3.84 -9.00; Al -1.04 0.04 9.82; N 3.48 -1.50 9.17; N 3.48 1.64 9.26; Ir -7.42 0.08 -6.79; Al 1.68 -1.47 9.82; Al 1.63 1.64 9.82; Ir -4.67 -1.50 -8.99; Ir 4.82 0.86 -9.00; N -4.68 0.07 9.17; Al -1.09 -3.07 9.82; Al -1.04 3.24 9.82; Al -3.76 -1.47 9.82; Al -3.81 1.64 9.82; Al 4.40 0.04 9.82; Ir -6.06 0.85 -8.99; N 6.19 0.07 9.17; Ir -0.61 -0.70 -11.18; Ir 0.77 1.65 -11.18; Ir 2.11 -0.73 -11.18; Ir -1.96 1.64 -11.19; Ir 0.76 -3.07 -11.19; Ir -3.33 -0.73 -11.18; Ir -1.94 -3.06 -11.18; Al -6.48 0.04 9.82; Ir 3.48 1.64 -11.19; Ir -0.61 3.98 -11.18; Ir 4.82 -0.70 -11.18; Ir -4.66 1.65 -11.18; Ir -6.05 -0.70 -11.18"}, "run_times": ["relaxations with the learned potential PET-MAD, which propose the guest's sites, 3 runs (108 to 141 atoms): 124 to 359 s each on 16 vCPUs (AMD EPYC, Intel Xeon).", "r²SCAN relaxation, 12 runs (108 to 142 atoms): 135 to 2,102 s each on 8 vCPUs (AMD EPYC, Intel Xeon).", "r²SCAN single point, with a search for lower electronic states, in the DFT code, 3 runs (108 to 141 atoms): 302 to 981 s each on 16 vCPUs (AMD EPYC).", "PBEsol stresses of the perfect crystal, for its lattice, in the DFT code (1 atoms): 5 s on 16 vCPUs (AMD EPYC).", "PBEsol single point, with a search for lower electronic states, in the DFT code, 2 runs (108 to 141 atoms): 203 to 329 s each on 16 vCPUs (Intel Xeon).", "PBEsol single point, with a search for lower electronic states, in the DFT code, 2 runs (108 to 141 atoms): 21 to 81 s each on one H200.", "RPBE stresses of the perfect crystal, for its lattice, in the DFT code (1 atoms): 5 s on 16 vCPUs (AMD EPYC).", "RPBE single point, with a search for lower electronic states, in the DFT code, 2 runs (108 to 141 atoms): 198 to 339 s each on 16 vCPUs (AMD EPYC).", "RPBE single point, with a search for lower electronic states, in the DFT code, 2 runs (108 to 141 atoms): 22 to 77 s each on one H200.", "r²SCAN single point, with a search for lower electronic states, in the DFT code, 8 runs (141 to 142 atoms): 46 to 134 s each on one H100.", "PBEsol single point, with a search for lower electronic states, in the DFT code, 4 runs (141 to 142 atoms): 25 to 95 s each on one H100.", "RPBE single point, with a search for lower electronic states, in the DFT code, 4 runs (141 to 142 atoms): 45 to 93 s each on one H100.", "r²SCAN relaxation (141 atoms): 1,514 s on 16 vCPUs (Intel Xeon).", "r²SCAN relaxation, 6 runs (141 to 142 atoms): 47 to 98 s each on one H100.", "r²SCAN single point, with a search for lower electronic states, in the DFT code (141 atoms): 128 s on one H200."]}